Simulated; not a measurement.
{"material": "amorphous Ge₃₁Te₆₉", "family": "selector and phase-change alloys", "design": {"base": "Te", "second": "Ge", "second_percent": 31, "third": null, "third_percent": 0, "fourth": null, "fourth_percent": 0}, "nominal_atomic_percent": {"Ge": 31.0, "Te": 69.0}, "method": "One cell of this glass, which learned potentials quenched from the melt and DFT then relaxed. One cell's values scatter about the glass's. The melts were cooled under a load, which was chosen to bring six trial glasses near their measured densities. So fast a quench leaves more disorder than a real glass has, and the composition may really crystallise or unmix. The cells were relaxed in r²SCAN+rVV10 at one k-point, without spin, first by VASP and then more tightly by our DFT code, which moved this cell's atoms by up to 0.65 Å. The density, the neighbours, the spectrum and HSE06's levels are our DFT code's, of the cells as it left them. The moduli, the formation energy and any dielectric constant are VASP's, of the cells as VASP had left them. A cell counts as relaxed if no force is over 0.15 eV/Å. A learned potential proposes how the ions follow a strain or a field, and directions in which it slides are pinned. That can leave one cell's modulus a fifth too high. The moduli are Voigt's averages, an upper bound. Neighbours are counted within 0.4 Å of the sum of their covalent radii but not across four-membered rings, and their means are over the atoms. The mean bond length averages each kind of bond's median. The formation energy is from the elements' crystals and molecules, whose runs had their own cutoff and k-meshes, with no correction. The electrons' responses are plain r²SCAN's. The spectrum is our DFT code's, of independent electrons on a 2×2×2 mesh, with the empty bands raised by HSE06's shift. Tauc's line is fitted where α is 100,000 to 400,000 per cm. The index is at 1550 nm, from that spectrum alone. The index leaves out the defects' absorption, below the Tauc gap or under 0.25 eV in r²SCAN. A nearly gapless cell's index can be a fifth from the others'. In plain r²SCAN this cell's gap is 0.48 eV at Γ, but 0.42 eV on the spectrum's mesh, so a gap at Γ overstates its band gap.", "check_against_measurements": {"summary": "Against measurements on chalcogenide films and glasses, this method's mean error, and its root-mean-square error in a change, were: density 3% low and 4% (32 cases, and 1 with no value); Young's modulus 14% low and 20% (32 cases); index 7% high and 11% (18 cases); dielectric constant κ 4% high and 24% (8 cases, and 2 with no value); Tauc gap 22% low and 29% (27 cases). Over amorphous materials of all sorts, they were 1% high and 2% for 50 bond lengths, and 1% high and 13% for 53 coordination numbers. Between like materials the Tauc gap did no better than predicting no change. There were too few cases to judge dielectric constant κ. No formation energy or thermal conductivity was compared. The check didn't have our DFT code's relaxation, spectra and levels, so the errors with those are untested.", "properties": {"density": {"bar": "met", "least_change_taken_as_resolved": "10%"}, "Young's modulus": {"bar": "missed, with an error in a change of 20%, against a bar of 13% and 44% for predicting no change", "least_change_taken_as_resolved": "22%"}, "refractive index": {"bar": "missed, with an error in a change of 11%, against a bar of 3.5% and 22% for predicting no change", "least_change_taken_as_resolved": "13%"}, "mean bond length": {"bar": "missed, with an error in a change of 2.7% among films, against a bar of 2% and 22% for predicting no change", "least_change_taken_as_resolved": "4%"}, "mean coordination number": {"bar": "missed, with an error in a change of 13% (15% among films), against a bar of 10% and 69% for predicting no change", "least_change_taken_as_resolved": "17%"}}, "failed": {"Tauc gap, between like materials": "an error in a change of 29%, against a bar of 9% and 24% for predicting no change"}}, "atoms_in_the_cell": {"Ge": 31, "Te": 69}, "density_g_per_cm3": 5.399, "youngs_modulus_gpa": null, "mean_coordination": 2.64, "mean_bond_length_angstrom": 2.666, "formation_energy_ev_per_atom": 0.059, "refractive_index": 4.352, "tauc_gap_ev": 0.585, "bulk_modulus_gpa": null, "shear_modulus_gpa": null, "hse06_gap_between_levels_at_gamma_ev": 0.791, "failures": ["It gave no response to a field. As VASP had left it, its gap in r²SCAN is under 0.25 eV, which is too narrow for a finite field."], "structure_from_the_learned_potential": {"cubic_cell_side_angstrom": 14.871, "positions_angstrom": {"Ge": [[3.72, 7.191, 12.968], [11.584, 9.067, 0.502], [12.677, 6.153, 6.318], [2.89, 9.54, 1.772], [4.587, 1.563, 4.763], [9.181, 5.595, 7.943], [5.729, 8.723, 4.864], [14.665, 3.033, 7.192], [11.841, 13.506, 6.559], [7.068, 1.608, 1.491], [14.281, 12.064, 11.245], [3.977, 6.292, 1.681], [9.015, 10.549, 12.146], [13.04, 5.965, 2.359], [13.864, 10.516, 7.092], [13.821, 2.48, 3.522], [3.568, 11.226, 11.748], [10.855, 2.673, 1.136], [7.257, 12.137, 5.666], [1.879, 11.292, 8.603], [6.352, 11.217, 8.922], [6.585, 3.362, 8.008], [11.552, 11.362, 3.668], [9.856, 4.308, 9.926], [3.293, 3.459, 12.145], [9.172, 0.188, 13.284], [6.825, 7.049, 11.252], [14.584, 11.886, 0.452], [13.722, 9.986, 3.553], [8.626, 3.644, 13.58], [2.961, 2.141, 8.58]], "Te": [[14.104, 8.25, 1.655], [12.411, 4.024, 10.016], [2.543, 1.986, 14.11], [7.975, 13.483, 7.775], [8.778, 12.889, 3.674], [5.343, 14.18, 1.347], [5.678, 12.899, 11.147], [4.18, 3.697, 1.884], [14.844, 9.574, 9.333], [7.105, 1.319, 4.385], [13.453, 14.44, 12.512], [8.033, 9.388, 10.021], [7.597, 9.648, 6.405], [4.53, 1.797, 10.567], [0.523, 10.292, 13.301], [6.858, 1.706, 13.356], [10.9, 2.43, 13.166], [4.67, 12.342, 5.291], [9.808, 0.219, 6.376], [1.024, 11.377, 2.772], [8.358, 2.245, 9.747], [10.012, 8.833, 2.98], [3.379, 4.576, 7.763], [1.127, 14.022, 14.536], [11.775, 8.277, 10.814], [1.917, 13.147, 10.465], [12.036, 3.333, 7.171], [3.185, 12.094, 14.323], [4.054, 9.723, 8.953], [2.018, 6.72, 14.829], [0.529, 1.405, 5.304], [3.842, 0.297, 6.957], [8.504, 4.271, 1.241], [9.362, 0.13, 1.111], [8.59, 10.957, 1.572], [12.207, 5.083, 0.102], [11.11, 6.218, 4.081], [11.324, 11.175, 10.952], [11.183, 14.281, 10.796], [8.4, 4.023, 6.031], [3.526, 8.305, 6.182], [5.241, 9.227, 13.309], [5.146, 10.654, 3.092], [13.219, 13.562, 4.367], [6.705, 6.133, 8.628], [2.524, 7.465, 3.595], [6.073, 7.838, 1.24], [1.201, 4.802, 11.339], [7.392, 12.308, 13.274], [13.179, 13.965, 8.769], [14.78, 3.375, 14.472], [3.848, 4.062, 4.697], [10.804, 7.587, 7.632], [11.95, 11.797, 0.733], [11.277, 10.942, 6.664], [0.527, 1.775, 9.344], [2.447, 7.189, 10.709], [14.459, 8.499, 5.561], [0.157, 4.759, 3.414], [6.778, 6.648, 3.75], [0.715, 12.424, 6.456], [9.089, 8.824, 14.055], [13.264, 8.254, 13.144], [0.746, 5.463, 7.299], [13.716, 1.319, 1.129], [5.23, 5.04, 12.97], [3.284, 0.455, 2.716], [11.356, 2.493, 4.218], [9.229, 5.811, 12.045]]}}, "structure_relaxed_by_dft": {"cubic_cell_side_angstrom": 15.038, "positions_angstrom": {"Ge": [[3.58, 7.338, 13.262], [11.232, 9.491, 0.917], [12.708, 6.066, 6.091], [3.077, 9.295, 1.67], [4.377, 1.376, 5.057], [9.22, 5.693, 7.896], [5.728, 8.808, 5.062], [14.756, 3.104, 7.282], [12.257, 13.501, 6.539], [6.874, 1.143, 2.495], [14.669, 12.342, 10.934], [4.135, 6.123, 1.763], [8.878, 10.788, 12.68], [13.046, 5.909, 2.085], [14.263, 10.398, 6.816], [14.0, 2.508, 3.585], [3.575, 11.284, 11.808], [11.009, 2.883, 0.933], [7.426, 12.125, 5.972], [2.168, 11.256, 8.445], [6.515, 11.111, 9.206], [6.727, 3.344, 7.888], [11.824, 11.506, 3.639], [9.888, 4.339, 9.848], [3.274, 3.444, 12.621], [8.676, 0.211, 13.841], [6.634, 6.98, 11.234], [14.81, 12.048, 0.126], [13.874, 9.959, 3.216], [8.643, 3.738, 13.681], [2.871, 2.348, 8.832]], "Te": [[13.686, 8.294, 1.109], [12.439, 4.349, 10.059], [2.887, 1.885, 14.681], [8.354, 13.284, 8.12], [8.984, 13.005, 4.028], [5.329, 14.22, 1.693], [5.809, 12.879, 11.427], [5.554, 3.365, 2.0], [0.172, 9.583, 9.088], [6.925, 0.839, 5.096], [14.059, 14.69, 12.303], [8.125, 9.381, 10.532], [7.669, 9.603, 6.613], [4.554, 2.117, 10.77], [0.451, 10.435, 13.088], [6.633, 2.073, 13.756], [10.68, 2.15, 13.242], [4.849, 12.435, 5.607], [10.126, 14.991, 6.69], [1.007, 11.175, 2.347], [8.485, 2.202, 9.685], [9.877, 8.96, 3.101], [3.25, 4.586, 7.514], [1.338, 14.279, 14.599], [11.911, 10.733, 10.553], [2.219, 13.205, 10.232], [12.126, 3.347, 7.223], [3.177, 12.183, 14.362], [4.212, 9.585, 9.062], [1.95, 7.052, 0.246], [0.598, 1.54, 5.386], [3.674, 0.322, 7.368], [9.069, 4.88, 0.897], [9.199, 0.457, 1.479], [8.57, 11.235, 1.896], [12.672, 4.914, 14.752], [11.114, 6.118, 3.825], [10.405, 12.703, 11.772], [12.125, 0.135, 10.215], [8.539, 4.089, 5.996], [3.452, 8.351, 6.247], [5.144, 9.35, 13.55], [5.185, 10.766, 3.41], [13.635, 13.534, 4.311], [6.729, 6.188, 8.563], [2.574, 7.451, 3.633], [6.075, 8.018, 1.313], [1.084, 4.791, 12.017], [6.94, 12.163, 13.861], [13.98, 14.066, 8.407], [0.126, 3.253, 14.813], [4.381, 3.934, 4.548], [10.958, 7.551, 7.526], [12.131, 11.995, 0.722], [11.672, 10.955, 6.626], [0.407, 2.01, 9.535], [2.335, 7.032, 11.005], [14.597, 8.397, 5.206], [0.037, 4.871, 3.343], [6.762, 6.8, 3.802], [0.946, 12.313, 6.204], [9.548, 8.704, 14.136], [12.994, 9.25, 12.586], [0.657, 5.553, 7.456], [13.988, 1.239, 1.275], [5.066, 5.176, 13.49], [3.128, 0.13, 3.058], [11.581, 2.3, 4.381], [9.055, 5.748, 11.932]]}}, "structure_as_vasp_had_left_it": {"cubic_cell_side_angstrom": 15.042, "positions_angstrom": {"Ge": [[3.656, 7.336, 13.244], [11.38, 9.419, 0.64], [12.751, 6.087, 6.153], [3.05, 9.282, 1.662], [4.396, 1.317, 5.024], [9.247, 5.712, 7.963], [5.725, 8.779, 5.067], [14.791, 3.083, 7.301], [12.21, 13.52, 6.545], [6.888, 1.113, 2.431], [14.56, 12.308, 10.955], [4.058, 6.063, 1.787], [8.731, 10.871, 12.596], [13.12, 5.918, 2.155], [14.174, 10.419, 6.867], [14.011, 2.477, 3.611], [3.567, 11.302, 11.742], [11.065, 2.854, 1.002], [7.435, 12.156, 5.902], [2.096, 11.269, 8.434], [6.465, 11.114, 9.037], [6.755, 3.356, 8.018], [11.762, 11.46, 3.622], [9.953, 4.396, 9.933], [3.329, 3.437, 12.598], [8.776, 0.234, 13.767], [6.734, 7.037, 11.326], [14.779, 12.069, 0.186], [13.868, 9.96, 3.265], [8.755, 3.781, 13.73], [2.906, 2.285, 8.822]], "Te": [[13.899, 8.261, 1.212], [12.516, 4.394, 10.055], [2.918, 1.865, 14.654], [8.31, 13.345, 8.077], [8.935, 12.99, 3.924], [5.322, 14.198, 1.633], [5.707, 12.982, 11.275], [5.547, 3.334, 1.938], [0.099, 9.603, 9.136], [6.958, 0.82, 5.035], [13.99, 14.71, 12.294], [8.106, 9.463, 10.435], [7.656, 9.627, 6.616], [4.6, 2.08, 10.758], [0.393, 10.429, 13.17], [6.743, 2.102, 13.71], [10.793, 2.199, 13.271], [4.847, 12.398, 5.517], [10.13, 0.023, 6.761], [1.003, 11.206, 2.392], [8.556, 2.246, 9.793], [9.978, 9.009, 2.971], [3.306, 4.515, 7.481], [1.301, 14.277, 14.587], [11.843, 10.638, 10.642], [2.106, 13.189, 10.26], [12.159, 3.355, 7.259], [3.108, 12.143, 14.304], [4.157, 9.578, 9.032], [1.986, 6.996, 0.178], [0.588, 1.479, 5.415], [3.714, 0.258, 7.352], [9.091, 4.827, 1.004], [9.224, 0.408, 1.427], [8.593, 11.201, 1.742], [12.71, 4.921, 14.835], [11.18, 6.173, 3.877], [10.411, 12.694, 11.793], [12.084, 0.179, 10.191], [8.537, 4.104, 6.07], [3.438, 8.386, 6.265], [5.18, 9.382, 13.548], [5.236, 10.693, 3.334], [13.588, 13.555, 4.317], [6.754, 6.186, 8.671], [2.525, 7.45, 3.628], [6.034, 7.936, 1.389], [1.154, 4.796, 11.975], [6.858, 12.37, 13.702], [13.946, 14.038, 8.436], [0.163, 3.244, 14.828], [4.363, 3.879, 4.499], [10.97, 7.583, 7.565], [12.117, 12.039, 0.761], [11.585, 10.983, 6.654], [0.442, 1.969, 9.55], [2.43, 7.03, 10.968], [14.603, 8.422, 5.276], [0.084, 4.821, 3.402], [6.76, 6.735, 3.858], [0.835, 12.342, 6.203], [9.024, 8.995, 14.397], [12.936, 9.176, 12.719], [0.72, 5.523, 7.453], [14.019, 1.227, 1.28], [5.149, 5.172, 13.437], [3.128, 0.094, 3.018], [11.581, 2.295, 4.39], [9.191, 5.848, 12.025]]}}, "notes_on_the_results": {"why_null": "Values of youngs_modulus_gpa, bulk_modulus_gpa and shear_modulus_gpa that aren't known to be sound are left out."}, "run_times": ["melt and quench on a learned NEP in LAMMPS, and an anneal on PET-MAD-S 1.6, 6 runs (100 atoms): 614 to 997 s each on 4 vCPUs (AMD EPYC, Intel Xeon).", "r²SCAN+rVV10 relaxation in our DFT code, 6 runs (100 atoms): 123 to 487 s each on 8 vCPUs (AMD EPYC, Intel Xeon).", "r²SCAN optical spectrum and HSE06 levels in our DFT code, 6 runs (100 atoms): 145 to 281 s each on 16 vCPUs (AMD EPYC, Intel Xeon)."]}